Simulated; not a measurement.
{"formula": "Cs3Hg2PdF9", "space_group": "P-3m1", "property": "altermagnetism and spin splitting", "method": {"name": "r²SCAN", "program": "dft", "known_error": "Its classing of a given order agreed with a second analysis for all 137 antiferromagnets in our tests, so it is as sure as the calculated order and structure."}, "notes": ["These values belong to the calculated collinear order, which may well not be the real one, and another order would have others.", "The values leave out spin–orbit coupling.", "The remaining notes are on the crystal's structure and ground state.", "r²SCAN can choose the wrong magnetic order, or give one to a crystal that really has none."], "caution": "The crystal's structure or ground state is in some doubt; see the notes after the results.", "structure": {"cell": {"a": 6.385, "c": 7.826}, "sites": [["Cs", "1a", 0, 0, 0], ["Cs", "2d", "1/3", "2/3", 0.3344], ["Hg", "2d", "1/3", "2/3", 0.826], ["Pd", "1b", 0, 0, 0.5], ["F", "3e", 0.5, 0, 0], ["F", "6i", 0.1615, 0.8385, 0.66]], "relaxed_in": "r²SCAN", "starting_structure": "a calculated one from the Alexandria database"}, "values": {"is_altermagnet": false, "largest_spin_moment_within_a_sphere_μB": 1.35}, "ground_state": {"method": "r²SCAN", "program": "dft", "energy_above_hull_meV_per_atom": 7, "magnetic_order": "antiferromagnetic"}, "notes_on_the_results": {"notes": ["In the calculated order, spins are opposed in 2/3 of the Pd–Pd pairs at 6.39 Å and in all at 7.83 Å. The real crystal's pattern can be another.", "It isn't an altermagnet, since a translation takes one spin's atoms to the other's, which makes the two spins' bands the same at every k-point. None of the orders that were searched is one.", "The remaining notes are on the crystal's structure and ground state.", "A non-collinear magnetic order, of which none was calculated, is likely to be lower.", "Without a U, the gap in r²SCAN of a compound with moments on an open d shell can be several times too narrow."]}}